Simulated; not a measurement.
{"case": "Be in place of Ga at the interface of NiAl(001) on GaAs(001)", "method": "The results below are calculated by density functional theory, and not measured. Each follows the name of its functional. The learned potential PET-MAD relaxed 54 starting structures. From its lowest and displacements of the best, r²SCAN in our DFT code (PAW, 500 eV, Gaussian smearing of 0.1 eV) relaxed 12 to 0.02 eV/Å on a shifted 3×3 k-mesh, and gave the listed sites' values on 5×5. The slab has a dipole correction. Its two ends are held, at the distance that PET-MAD's relaxation or else the clean cell gave, unless r²SCAN's stress across it was over 0.3 GPa and so reset that. HSE06, also in our DFT code, ran on the whole cell at r²SCAN's structures. Its value is its difference from r²SCAN on 2×2, added to r²SCAN's. Taking that on 2×2 with another shift instead moves the energies and shifts that are given by up to 0.08 eV. For 3 of HSE06's sites our DFT code warned that a state with a gap or unpaired electrons might lie lower, which wasn't pursued. Band edges are the bulk crystal's in the same functional, placed in the cell by the potential at its atoms. For the lower density, only each region's lowest site, and any undistorted rival of a distorted one, were relaxed again by r²SCAN in a wider cell, with spin where they had it and values on 3×3. The meshes leave a change of under about 0.03 eV between the densities unresolved. A site has spin only where a moment is given. Nothing has spin–orbit coupling.", "check_against_measurements": "Too few measurements were found to check this method on compounds: r²SCAN missed 5 measured shifts of the barrier, all but one by hydrogen at an unknown density, by 0.06 eV (root mean square), against 0.14 eV for guessing no change. At contacts on Si and Ge the same method failed its checks of both segregation energies and shifts. No measurement tested a segregation or partition energy at a contact on a compound, which site is lowest, the barriers themselves, or any value in HSE06 or at the lower density.", "numerical_checks": "In 24 cases at contacts, r²SCAN single points in VASP came within 0.08 eV of our DFT code's for one segregation energy each and any shift, and a finer k-mesh moved those by up to 0.04 eV. A longer search found no lower site for that energy but for a form of Se in Si that only a dense sheet can take. A slab thinner by a fifth moved four dopants' energies at one contact by up to 0.07 eV from the semiconductor's interior and 0.13 eV from the metal's.", "limits": "This is one ordered interface at 0 K, with one dopant atom in each cell. It has no steps, dislocations, vacancies, clusters or second phases, which can dominate a real sample, and nothing tests whether so much of the dopant would dissolve.", "interface": "Calculated figures here are r²SCAN's, unless another method is named. NiAl (CsCl type, space group Pm-3m, with a = 2.86 Å before straining) is laid with its (001) face on GaAs(001), and its [1 0 0] direction along the semiconductor's [1 0 0]. The semiconductor has r²SCAN's own lattice, and the contact is strained to fit it, by −1.0% both along that direction and across it. This orientation was picked because it fits a small cell, and needn't be the one in which a real film grows. The GaAs ends in a plane of 4 As. The next plane has 8 Al, and the one over it 8 Ni. The bonds from the semiconductor to the contact, up to 1.2 times the sum of the covalent radii, are 8 As–Al of 2.51 Å. The slab has 29 Å of the semiconductor under 15 Å of the contact. The contact's far face is held on the strained crystal's sites, and is bare. The clean slab is calculated without spin, though r²SCAN would give that face moments of up to 0.1 μB an atom. Hydrogen closes 6 of the 8 bonds of the semiconductor's far face, and lone pairs fill the rest. The learned potential PET-MAD searched over where each crystal ends and how the two lie, and r²SCAN relaxed 3 of its lowest structures. The lowest of those was taken, with chemical potentials in the middle of their range. Short anneals with that potential then found no lower arrangement of the same atoms, and in r²SCAN another is only 0.10 eV higher. The search may have missed a lower structure, and kept only abrupt ones, so any mixing or further reaction of the two crystals is left out. The structure wasn't compared with a measured one.", "definitions": "The segregation energy is that of the cell with Be on the lowest site found at the interface, less that with it on the lowest found in one side's interior, both in place of Ga. It is negative where the dopant prefers the interface, which reaches from about 5.5 Å under the boundary to 3.2 Å over it. The boundary is the height at which GaAs, below, meets NiAl. The energies in sites count from that lowest site at the interface. Every cell is neutral and has one dopant, so in an interior too the dopants form a sheet. Its carriers can pass to the other side, 1 to 2 nm away, so that reference isn't a bulk crystal's at a set Fermi level. The shift is the doped cell's barrier for electrons less the clean cell's, from the electrostatic potential at the deep atoms of each side, so that it includes any band bending in the first 1 to 2 nm. The barrier for holes changes by as much the other way. A barrier lies between the Fermi level and a band edge of bulk GaAs, and is negative where the Fermi level is in that band. It wasn't tried in place of As, Al or Ni or as an interstitial, where it may lie lower.", "warnings": ["HSE06 had a coarse k-mesh here, on which other contacts' shifts were up to about 0.1 eV off.", "Some of these results are doubtful; see the notes after them."], "dopant_density_in_1e14_per_cm2": 1.56, "segregation_energy_eV": {"from the interior of GaAs": {"r2SCAN": -0.45, "HSE06": -0.54}}, "electron_barrier_shift_eV": {"r2SCAN": 0.35, "HSE06": 0.41}, "lowest_site_at_the_interface": {"relaxed_in": "r2SCAN", "place": "the second atomic layer of GaAs", "sort": "in place of Ga", "height_over_the_boundary_A": -2.4, "neighbours": "4 As at 2.28 to 2.34 Å", "replaces_atom": 74}, "barriers_eV": {"r2SCAN": {"clean": {"for electrons": 0.47, "for holes": 0.49}, "doped": {"for electrons": 0.82, "for holes": 0.14}}, "HSE06": {"clean": {"for electrons": 0.73, "for holes": 0.62}, "doped": {"for electrons": 1.14, "for holes": 0.21}}}, "at_a_lower_density_in_r2SCAN": {"dopant_density_in_1e14_per_cm2": 0.78, "segregation_energy_eV": {"from the interior of GaAs": -0.3}, "electron_barrier_shift_eV": 0.2, "neighbours_at_the_interface": "4 As at 2.28 to 2.33 Å"}, "sites": [{"relaxed_in": "r2SCAN", "place": "the interior of GaAs", "sort": "in place of Ga", "height_over_the_boundary_A": -13.8, "neighbours": "4 As at 2.29 to 2.30 Å", "replaces_atom": 39, "counts_as_the_interface": false, "energy_eV": {"r2SCAN": 0.45, "HSE06": 0.54}, "raises_the_upper_ends_levels_against_the_lowers_by_eV": {"r2SCAN": -0.56}}, {"relaxed_in": "r2SCAN", "place": "the sixth atomic layer of GaAs", "sort": "in place of Ga", "height_over_the_boundary_A": -8.1, "neighbours": "4 As at 2.29 to 2.30 Å", "replaces_atom": 43, "counts_as_the_interface": false, "energy_eV": {"r2SCAN": 0.3}, "raises_the_upper_ends_levels_against_the_lowers_by_eV": {"r2SCAN": -0.52}}, {"relaxed_in": "r2SCAN", "place": "the fourth atomic layer of GaAs", "sort": "in place of Ga", "height_over_the_boundary_A": -5.3, "neighbours": "4 As at 2.29 to 2.30 Å", "replaces_atom": 72, "counts_as_the_interface": true, "energy_eV": {"r2SCAN": 0.15, "HSE06": 0.19}, "electron_barrier_shift_eV": {"r2SCAN": 0.51, "HSE06": 0.64}}, {"relaxed_in": "r2SCAN", "place": "the second atomic layer of GaAs", "sort": "in place of Ga", "height_over_the_boundary_A": -2.4, "neighbours": "4 As at 2.28 to 2.34 Å", "replaces_atom": 74, "counts_as_the_interface": true, "energy_eV": {"r2SCAN": 0.0, "HSE06": 0.0}, "electron_barrier_shift_eV": {"r2SCAN": 0.35, "HSE06": 0.41}}], "change_in_an_electrons_potential_energy": {"about": "In r²SCAN, with the dopant on that lowest site: the median over the other atoms in slices of 4 Å, against the deep atoms of GaAs.", "height_over_the_boundary_A": [-29, -26, -22, -18, -14, -10, -6, -3, 2, 6, 10, 14], "eV": [0.0, 0.0, 0.0, 0.0, 0.0, 0.01, 0.03, -0.08, -0.33, -0.35, -0.35, -0.35]}, "structures": {"about": "Cartesian positions in Å, both relaxed in r²SCAN. The doped one has the lowest site at the interface, and began from PET-MAD's relaxed structure. Atoms count from 1.", "cell": [[8.0141, 0.0, 0.0], [0.0, 8.0141, 0.0], [0.0, 0.0, 59.029]], "boundary_z": 36.98, "held_atoms": [1, 2, 8, 9, 15, 16, 22, 23, 29, 30, 31, 32, 33, 34, 128, 129, 135, 136, 142, 143, 149, 150, 156, 157, 163, 164, 170, 171, 177, 178], "clean": ["As 4.009 6.067 7.325", "Ga 6.186 2.020 8.930", "As 6.012 4.019 10.344", "Ga 0.002 7.994 11.763", "As 0.002 2.004 13.165", "Ga 2.015 6.012 14.598", "As 2.006 0.002 16.016", "As 4.009 1.868 7.710", "Ga 5.839 6.027 8.931", "As 6.013 0.012 10.344", "Ga 0.002 4.027 11.763", "As 0.002 6.011 13.195", "Ga 1.997 2.005 14.598", "As 2.006 4.009 16.016", "As 0.002 5.877 7.713", "Ga 1.832 2.020 8.930", "As 2.006 4.019 10.344", "Ga 4.009 0.020 11.764", "As 4.009 2.004 13.196", "Ga 6.004 6.012 14.598", "As 6.013 0.002 16.016", "As 0.002 2.060 7.324", "Ga 2.179 6.028 8.931", "As 2.005 0.013 10.344", "Ga 4.009 3.987 11.762", "As 4.009 6.010 13.165", "Ga 6.022 2.005 14.598", "As 6.013 4.009 16.016", "H 4.008 4.558 7.197", "H 4.010 0.504 7.068", "H 4.008 2.654 6.430", "H 0.002 6.663 6.432", "H 0.001 4.512 7.073", "H 0.002 0.553 7.190", "Ga 4.010 4.007 17.434", "As 4.010 6.013 18.850", "Ga 6.014 2.006 20.271", "As 6.013 4.009 21.689", "Ga 0.003 0.002 23.107", "As 0.003 2.006 24.525", "Ga 2.007 6.013 25.944", "As 2.007 0.002 27.362", "Ga 4.010 4.010 28.781", "Ga 4.010 0.004 17.434", "As 4.010 2.006 18.854", "Ga 6.012 6.013 20.271", "As 6.013 0.002 21.689", "Ga 0.003 4.010 23.107", "As 0.003 6.013 24.526", "Ga 2.006 2.006 25.944", "As 2.007 4.010 27.362", "Ga 4.010 0.003 28.781", "Ga 0.003 4.011 17.434", "As 0.003 6.013 18.854", "Ga 2.005 2.006 20.271", "As 2.006 4.009 21.689", "Ga 4.010 0.003 23.107", "As 4.010 2.006 24.526", "Ga 6.013 6.013 25.944", "As 6.014 0.002 27.362", "Ga 0.003 4.010 28.781", "Ga 0.003 -0.001 17.434", "As 0.003 2.005 18.850", "Ga 2.007 6.013 20.271", "As 2.006 0.002 21.689", "Ga 4.010 4.009 23.107", "As 4.010 6.013 24.525", "Ga 6.014 2.006 25.944", "As 6.014 4.010 27.362", "Ga 0.003 0.002 28.781", "As 4.010 6.013 30.199", "Ga 6.014 2.006 31.619", "As 6.014 4.010 33.037", "Ga 0.004 0.003 34.463", "As 0.003 2.006 35.909", "As 4.010 2.006 30.199", "Ga 6.014 6.013 31.619", "As 6.014 0.003 33.037", "Ga 0.004 4.010 34.463", "As 0.003 6.013 35.909", "As 0.003 6.013 30.199", "Ga 2.007 2.006 31.618", "As 2.007 4.010 33.037", "Ga 4.011 0.003 34.463", "As 4.011 2.006 35.908", "As 0.003 2.006 30.199", "Ga 2.007 6.013 31.619", "As 2.007 0.003 33.037", "Ga 4.011 4.010 34.463", "As 4.011 6.013 35.909", "Al 7.005 6.987 37.986", "Ni 5.018 7.039 39.406", "Al 7.022 7.010 40.881", "Ni 5.014 7.014 42.309", "Al 5.028 5.044 37.986", "Ni 3.008 4.992 39.406", "Al 5.011 5.021 40.880", "Ni 3.012 5.017 42.309", "Al 7.005 2.980 37.986", "Ni 5.018 3.032 39.406", "Al 7.022 3.003 40.881", "Ni 5.014 3.007 42.309", "Al 5.028 1.037 37.986", "Ni 3.008 0.985 39.406", "Al 5.011 1.014 40.880", "Ni 3.012 1.010 42.309", "Al 2.998 6.987 37.986", "Ni 1.011 7.039 39.406", "Al 3.015 7.010 40.881", "Ni 1.007 7.014 42.309", "Al 1.021 5.044 37.986", "Ni 7.015 4.992 39.406", "Al 1.004 5.021 40.880", "Ni 7.019 5.017 42.309", "Al 2.998 2.980 37.986", "Ni 1.011 3.032 39.406", "Al 3.015 3.003 40.881", "Ni 1.007 3.007 42.309", "Al 1.021 1.037 37.986", "Ni 7.015 0.985 39.406", "Al 1.004 1.014 40.880", "Ni 7.019 1.010 42.309", "Al 7.018 7.020 43.776", "Ni 5.014 7.016 45.250", "Al 7.018 7.018 46.696", "Ni 5.014 7.017 48.143", "Al 7.019 7.016 49.605", "Ni 5.015 7.017 51.077", "Al 7.018 7.017 52.529", "Al 5.015 5.011 43.776", "Ni 3.012 5.015 45.250", "Al 5.015 5.013 46.696", "Ni 3.012 5.014 48.143", "Al 5.014 5.015 49.605", "Ni 3.011 5.014 51.077", "Al 5.015 5.014 52.529", "Al 7.018 3.013 43.776", "Ni 5.014 3.009 45.250", "Al 7.018 3.011 46.696", "Ni 5.014 3.010 48.143", "Al 7.019 3.009 49.605", "Ni 5.015 3.010 51.077", "Al 7.018 3.010 52.529", "Al 5.015 1.004 43.776", "Ni 3.012 1.008 45.250", "Al 5.015 1.006 46.696", "Ni 3.012 1.007 48.143", "Al 5.014 1.008 49.605", "Ni 3.011 1.007 51.077", "Al 5.015 1.007 52.529", "Al 3.011 7.020 43.776", "Ni 1.007 7.016 45.250", "Al 3.011 7.018 46.696", "Ni 1.007 7.017 48.143", "Al 3.012 7.016 49.605", "Ni 1.008 7.017 51.077", "Al 3.011 7.017 52.529", "Al 1.008 5.011 43.776", "Ni 7.019 5.015 45.250", "Al 1.008 5.013 46.696", "Ni 7.019 5.014 48.143", "Al 1.007 5.015 49.605", "Ni 7.018 5.014 51.077", "Al 1.008 5.014 52.529", "Al 3.011 3.013 43.776", "Ni 1.007 3.009 45.250", "Al 3.011 3.011 46.696", "Ni 1.007 3.010 48.143", "Al 3.012 3.009 49.605", "Ni 1.008 3.010 51.077", "Al 3.011 3.010 52.529", "Al 1.008 1.004 43.776", "Ni 7.019 1.008 45.250", "Al 1.008 1.006 46.696", "Ni 7.019 1.007 48.143", "Al 1.007 1.008 49.605", "Ni 7.018 1.007 51.077", "Al 1.008 1.007 52.529"], "doped": ["As 4.009 6.067 7.471", "Ga 6.186 2.020 9.077", "As 6.011 4.019 10.490", "Ga 0.001 7.993 11.909", "As 0.000 2.002 13.312", "Ga 2.013 6.011 14.745", "As 2.004 0.000 16.164", "As 4.009 1.868 7.857", "Ga 5.839 6.027 9.077", "As 6.012 0.012 10.491", "Ga 0.001 4.026 11.910", "As 0.000 6.010 13.343", "Ga 1.995 2.004 14.746", "As 2.003 4.007 16.164", "As 0.002 5.877 7.859", "Ga 1.832 2.020 9.076", "As 2.005 4.019 10.490", "Ga 4.008 0.019 11.910", "As 4.007 2.003 13.343", "Ga 6.002 6.010 14.745", "As 6.010 0.000 16.163", "As 0.002 2.060 7.471", "Ga 2.179 6.028 9.077", "As 2.004 0.012 10.491", "Ga 4.008 3.986 11.909", "As 4.007 6.009 13.312", "Ga 6.019 2.004 14.746", "As 6.010 4.007 16.164", "H 4.008 4.558 7.343", "H 4.010 0.504 7.215", "H 4.008 2.654 6.577", "H 0.002 6.663 6.579", "H 0.001 4.512 7.219", "H 0.002 0.553 7.337", "Ga 4.006 4.004 17.583", "As 4.006 6.011 19.000", "Ga 6.011 2.002 20.420", "As 6.010 4.006 21.837", "Ga -0.002 -0.002 23.262", "As -0.003 2.005 24.679", "Ga 2.005 6.006 26.094", "As 2.003 -0.001 27.506", "Ga 4.004 4.005 28.958", "Ga 4.006 0.002 17.583", "As 4.006 2.003 19.004", "Ga 6.009 6.011 20.420", "As 6.010 -0.001 21.840", "Ga -0.002 4.006 23.257", "As -0.002 6.006 24.679", "Ga 2.004 2.005 26.094", "As 2.008 4.006 27.519", "Ga 4.003 -0.002 28.929", "Ga -0.001 4.009 17.582", "As -0.001 6.011 19.002", "Ga 2.001 2.002 20.419", "As 2.001 4.006 21.837", "Ga 4.005 -0.001 23.256", "As 4.004 2.004 24.672", "Ga 6.005 6.005 26.094", "As 6.003 -0.003 27.505", "Ga -0.004 4.005 28.924", "Ga -0.001 -0.003 17.581", "As -0.001 2.003 18.998", "Ga 2.002 6.010 20.420", "As 2.000 -0.001 21.840", "Ga 4.005 4.005 23.253", "As 4.005 6.008 24.671", "Ga 6.003 2.005 26.094", "As 5.999 4.005 27.519", "Ga -0.004 -0.002 28.916", "As 3.997 6.022 30.365", "Ga 6.026 1.961 31.770", "As 6.023 4.012 33.136", "Be -0.006 -0.005 34.552", "As -0.138 1.897 35.906", "As 4.009 1.987 30.365", "Ga 6.013 6.060 31.769", "As 6.139 0.003 33.242", "Ga -0.008 4.001 34.586", "As 0.123 6.108 35.903", "As -0.009 6.012 30.333", "Ga 1.992 1.950 31.769", "As 1.978 3.998 33.135", "Ga 4.003 -0.007 34.439", "As 3.925 1.987 35.941", "As 0.001 1.998 30.333", "Ga 1.979 6.049 31.770", "As 1.868 -0.007 33.243", "Ga 4.000 4.000 34.503", "As 4.070 6.015 35.940", "Al 7.002 6.972 37.955", "Ni 5.024 7.052 39.408", "Al 7.024 7.005 40.877", "Ni 5.016 7.015 42.309", "Al 5.031 5.036 38.002", "Ni 3.000 4.998 39.417", "Al 5.012 5.024 40.878", "Ni 3.012 5.018 42.305", "Al 7.020 2.974 37.978", "Ni 5.029 3.026 39.414", "Al 7.026 2.997 40.878", "Ni 5.017 3.007 42.306", "Al 5.037 1.046 37.967", "Ni 3.005 0.975 39.412", "Al 5.012 1.015 40.879", "Ni 3.012 1.010 42.309", "Al 2.994 6.980 37.973", "Ni 1.011 7.059 39.410", "Al 3.016 7.011 40.879", "Ni 1.008 7.019 42.311", "Al 1.010 5.053 37.974", "Ni 7.017 4.985 39.411", "Al 1.003 5.028 40.878", "Ni 7.019 5.015 42.308", "Al 3.000 2.991 38.006", "Ni 1.012 3.039 39.408", "Al 3.017 3.002 40.878", "Ni 1.009 3.010 42.308", "Al 1.029 1.054 37.951", "Ni 7.018 0.966 39.414", "Al 1.004 1.020 40.877", "Ni 7.020 1.006 42.311", "Al 7.019 7.018 43.776", "Ni 5.015 7.016 45.248", "Al 7.019 7.018 46.694", "Ni 5.015 7.016 48.144", "Al 7.019 7.017 49.605", "Ni 5.015 7.017 51.077", "Al 7.018 7.017 52.529", "Al 5.015 5.012 43.774", "Ni 3.013 5.015 45.247", "Al 5.016 5.013 46.694", "Ni 3.012 5.015 48.144", "Al 5.015 5.014 49.605", "Ni 3.011 5.014 51.077", "Al 5.015 5.014 52.529", "Al 7.019 3.012 43.775", "Ni 5.015 3.010 45.247", "Al 7.019 3.011 46.694", "Ni 5.015 3.009 48.144", "Al 7.019 3.010 49.605", "Ni 5.015 3.010 51.077", "Al 7.018 3.010 52.529", "Al 5.015 1.005 43.776", "Ni 3.013 1.009 45.247", "Al 5.016 1.006 46.694", "Ni 3.012 1.008 48.144", "Al 5.015 1.007 49.605", "Ni 3.011 1.007 51.077", "Al 5.015 1.007 52.529", "Al 3.012 7.020 43.776", "Ni 1.009 7.016 45.247", "Al 3.011 7.019 46.694", "Ni 1.008 7.016 48.144", "Al 3.012 7.017 49.605", "Ni 1.008 7.017 51.077", "Al 3.011 7.017 52.529", "Al 1.009 5.013 43.775", "Ni 7.019 5.015 45.247", "Al 1.008 5.014 46.694", "Ni 7.019 5.015 48.144", "Al 1.007 5.014 49.605", "Ni 7.018 5.014 51.077", "Al 1.008 5.014 52.529", "Al 3.013 3.013 43.774", "Ni 1.009 3.010 45.247", "Al 3.012 3.011 46.694", "Ni 1.008 3.009 48.144", "Al 3.012 3.010 49.605", "Ni 1.008 3.010 51.077", "Al 3.011 3.010 52.529", "Al 1.009 1.007 43.776", "Ni 7.019 1.009 45.246", "Al 1.008 1.006 46.694", "Ni 7.019 1.008 48.144", "Al 1.007 1.007 49.605", "Ni 7.018 1.007 51.077", "Al 1.008 1.007 52.529"]}, "notes_on_the_results": {"warnings": ["On some of the other sites r²SCAN's Fermi level reaches a band edge, which limits their shifts.", "In r²SCAN a site about halfway to the interior of GaAs differs from the like site there by −0.16 eV, so that reference depends on its depth or its neighbours.", "In r²SCAN the segregation energy from GaAs changes by +0.15 eV at the lower density, so the main value isn't a lone dopant's."]}, "run_times": ["r²SCAN relaxation in our DFT code, 14 runs (178 atoms): 450 to 1,044 s each on 16 vCPUs (AMD EPYC).", "search of the dopant's sites with the learned potential PET-MAD (178 atoms): 170 s on 16 vCPUs (AMD EPYC).", "r²SCAN single point in our DFT code, 11 runs (178 to 356 atoms): 300 to 727 s each on 32 vCPUs (AMD EPYC).", "HSE06 single point in our DFT code, 5 runs (178 atoms): 259 to 316 s each on 32 vCPUs (AMD EPYC).", "r²SCAN single point in our DFT code, 8 runs (178 atoms): 133 to 176 s each on 16 vCPUs (AMD EPYC).", "run in our DFT code that needed a larger machine, 3 runs (178 atoms): 862 to 1,141 s each on 32 vCPUs (AMD EPYC).", "HSE06 single point in our DFT code, 3 runs (178 atoms): 262 to 1,043 s each on 60 vCPUs (Intel Xeon).", "r²SCAN relaxation in our DFT code, 3 runs (356 atoms): 392 to 655 s each on 32 vCPUs (AMD EPYC).", "r²SCAN band edges of a bulk crystal in our DFT code, 2 runs (2 atoms): 5 to 7 s each on 16 vCPUs (AMD EPYC).", "HSE06 band edges of a bulk crystal in our DFT code (2 atoms): 8 s on 16 vCPUs (AMD EPYC)."]}